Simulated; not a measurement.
{"formula": "Dy3Si3O10F", "space_group": "P2_1/c", "property": "Bader charges", "method": {"name": "r²SCAN, with Bader's analysis of the density", "program": "our DFT code", "known_error": "In our tests on ten compounds of lanthanides with 4f in the core, our DFT code's charge on the lanthanide was 0.03 to 0.08 e higher than VASP's, and no other element's differed by more."}, "notes": ["Sites are numbered by element in the order of the structure's list, and are given only where an element's atoms differ by 0.05 e or more.", "A Bader charge is not an oxidation state: in a salt it's usually smaller, and in an alloy it also counts how the atoms share the space.", "Our own script averages the atoms' charges, and gives any maximum of the density on a bond between two like atoms of a non-metal or metalloid to those atoms.", "The remaining notes are on the crystal's structure and ground state.", "Dy is calculated as trivalent, with its 4f electrons held in the core, so their moment and levels are left out. Its PAW file is pslibrary's, regenerated with an added f projector that was set by agreement with VASP.", "The gap in r²SCAN is usually too narrow, but the 4f levels that are left out, above all Pr's and Tb's, can really lie inside a wide gap, and make the real one narrower still."], "values": {"mean_charges_e": {"Dy": 2.3, "Si": 3.32, "O": -1.6, "F": -0.81}, "charges_of_unlike_sites_e": {"O1": -1.59, "O2": -1.57, "O3": -1.59, "O4": -1.57, "O5": -1.59, "O6": -1.69, "O7": -1.57, "O8": -1.69, "O9": -1.58, "O10": -1.58}, "mean_basin_volumes_Å3": {"Dy": 13.3, "Si": 2.8, "O": 14.9, "F": 12.8}}, "structure": {"cell": {"a": 7.321, "b": 11.137, "c": 11.919, "beta": 120.31}, "sites": [["Dy", "4e", 0.0951, 0.2287, 0.1886], ["Dy", "4e", 0.2435, 0.0319, 0.981], ["Dy", "4e", 0.305, 0.098, 0.5043], ["Si", "4e", 0.2145, 0.5377, 0.2084], ["Si", "4e", 0.2165, 0.5868, 0.7408], ["Si", "4e", 0.3782, 0.745, 0.1107], ["O", "4e", 0.0063, 0.6044, 0.1926], ["O", "4e", 0.0113, 0.1448, 0.8032], ["O", "4e", 0.1505, 0.0242, 0.1377], ["O", "4e", 0.1542, 0.0889, 0.6297], ["O", "4e", 0.2139, 0.6799, 0.4836], ["O", "4e", 0.3032, 0.6088, 0.1226], ["O", "4e", 0.3499, 0.5503, 0.8919], ["O", "4e", 0.3883, 0.6778, 0.732], ["O", "4e", 0.3966, 0.2271, 0.3809], ["O", "4e", 0.3968, 0.522, 0.3612], ["F", "4e", 0.2548, 0.2151, 0.0603]], "relaxed_in": "r²SCAN", "starting_structure": "a measured one from the Crystallography Open Database"}, "ground_state": {"method": "r²SCAN", "program": "our DFT code", "energy_above_hull_meV_per_atom": 0, "magnetic_order_without_4f_moments": "none"}, "run_times": {"this_property": ["Our DFT code, r²SCAN single point with Bader charges (68 atoms, 48 k-points): 79 s on 16 vCPUs (AMD EPYC)."]}}